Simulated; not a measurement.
{"formula": "CrRhPt2", "space_group": "I4/mmm", "property": "plasma frequency and Fermi velocity", "method": {"name": "r²SCAN", "program": "The DFT code and BoltzTraP2 26.3.1", "known_error": "In our tests on 28 metals, its plasma frequencies missed the measured ones by 13% in the median and were mostly too high, most of all in the magnets Fe and FeSn, at 1.7 and 2.6 times the measured."}, "notes": ["BoltzTraP2 interpolated the bands from 2763 irreducible k-points. The sums over the Fermi surface are at 300 K, without spin–orbit coupling. The plasma frequency is Drude's, unscreened. All electrons are taken to have one mean free path λ, which isn't calculated. Correlations that make electrons heavier are left out.", "These are the figures of the magnetic order that is given, and can change much with that order.", "The remaining notes are on the crystal's structure and ground state.", "r²SCAN puts the magnetic metals Cr, Fe and Co too low in energy beside many of their compounds, so one that has been made can seem unstable, most of all where that element is among its competing phases.", "r²SCAN can give a metal moments that are too large, or that the real one lacks, and can choose the wrong order."], "structure": {"cell": {"a": 3.84, "c": 7.822}, "sites": [["Cr", "2a", 0, 0, 0], ["Rh", "2b", 0, 0, 0.5], ["Pt", "4d", 0, 0.5, 0.25]], "relaxed_in": "r²SCAN", "starting_structure": "a calculated one from the Alexandria database"}, "values": {"plasma_frequency_eV": 4.99, "rms_fermi_velocity_1e5_m_per_s": 3.59, "resistivity_times_mean_free_path_1e-16_ohm_m2": 8.06, "lowest_plasma_frequency_eV": 4.27, "highest_plasma_frequency_eV": 5.31, "resistivity_times_mean_free_path_along_best_axis_1e-16_ohm_m2": 7.26, "resistivity_times_mean_free_path_along_worst_axis_1e-16_ohm_m2": 10.3}, "ground_state": {"method": "r²SCAN", "program": "dft", "energy_above_hull_meV_per_atom": 47, "magnetic_order": "antiferromagnetic"}, "notes_on_the_results": {"notes": ["The plasma frequency is 5.31 eV in the ab plane and 4.27 along c, with a root mean square of 4.99. On their own k-mesh, these sums have 1.06 states per eV and atom at the Fermi level.", "The resistivity times λ is 7.26 × 10⁻¹⁶ Ω m² in the ab plane and 10.3 along c, with a harmonic mean of 8.06.", "The remaining notes are on the crystal's structure and ground state.", "Another structure of this formula, one from OQMD in space group P4/mmm, lies 25 meV per atom below the crystal."]}, "run_times": {"this_property": ["r²SCAN single point with band energies, 14 runs (8 atoms, 810 k-points, spin-polarised): from 11 s (bands at 553 k-points) to 42 s (bands at 320 k-points) on 16 vCPUs, summing to 6.1 min.", "BoltzTraP2, band interpolation and Boltzmann transport, 5 runs (8 atoms): from 6 s (20 bands, 72 irreducible k-points) to 77 s (22 bands, 2,763 irreducible k-points) on 4 vCPUs (AMD EPYC), summing to 1.9 min.", "Together these used 1.7 vCPU-hours."]}}